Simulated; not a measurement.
{"formula": "La3Ru4Ga4", "space_group": "I-43m", "property": "orbital make-up of the electronic states", "method": {"name": "r²SCAN, with Löwdin's projections of the states", "program": "our DFT code", "known_error": "In our tests on 61 crystals, our DFT code and VASP agreed within 0.05 eV on a centre and 1 point on a share nine times in ten, but another choice of orbitals often changes a share by 10 to 60% of itself, and typically moves a centre by 0.1 eV, or by 0.3 for an early metal's d and 0.7 for a metal's p."}, "notes": ["Our DFT code projects the states on free atoms' orbitals, made orthogonal by Löwdin's method, and our own script averages over energy, so counts and shares are approximate.", "A shell's centre is the mean energy of the middle 80% of its filled states, over all its element's atoms, and its marks are the means around their 10% and 90% points. Its count includes its share of the bonds, so a formally empty shell has one too.", "Energies are from the Fermi level, and states are counted down to −12 eV, or −17 for La 5d, Ga 4s and Ga 4p. A shell may have gaps between its marks, so its centre is a mean and needn't be a level. Weight in a distant band can pull a mark far out, and the centre too.", "Densities of states are of both spins, and are converged to about 5%, except beside narrow peaks and in dips. Those at the Fermi level are averaged over about 0.1 eV, so beside a steep edge they take in its tail.", "The rest of the states lies in shells that aren't named, such as most elements' outer s, or in no orbital, as between the atoms. Most metals' empty p shells aren't projected on, so their neighbours' counts and shares take in part of that weight.", "The d shell of La is wide enough to take in part of the neighbours' states, so its weight in the filled states and at the Fermi level can be too high.", "The f shell of La is empty in the free atom, so its count is mixed in from other states, and its weight in the filled states and at the Fermi level depends much on the projection."], "values": {"filled_shells": {"La 5d": {"electrons_per_atom": 2.1, "centre_eV": -2.21, "lower_mark_eV": -6.1, "upper_mark_eV": -0.3}, "La 4f": {"electrons_per_atom": 0.2, "centre_eV": -1.4, "lower_mark_eV": -3.8, "upper_mark_eV": -0.3}, "Ru 4d": {"electrons_per_atom": 7.4, "centre_eV": -2.1, "lower_mark_eV": -4.3, "upper_mark_eV": -0.7}, "Ga 4s": {"electrons_per_atom": 1.1, "centre_eV": -6.6, "lower_mark_eV": -7.5, "upper_mark_eV": -3.4}, "Ga 4p": {"electrons_per_atom": 2.0, "centre_eV": -2.39, "lower_mark_eV": -4.2, "upper_mark_eV": -0.6}}, "states_at_the_fermi_level_per_eV_per_atom": 0.7, "mean_states_per_eV_per_atom_in_ranges_from_the_fermi_level": {"−1.5 to 0 eV": 1.11, "−0.3 to 0 eV": 0.58, "0 to 0.3 eV": 0.7, "0 to 1.5 eV": 0.53}, "shares_at_the_fermi_level_percent": {"Ru 4d": 36, "La 5d": 29, "Ga 4p": 22, "La 4f": 4, "Ga 4s": 2, "the rest": 6}, "states_at_the_fermi_level_per_eV_per_atom_of_its_element": {"La 5d": 0.76, "La 4f": 0.11, "Ru 4d": 0.7, "Ga 4s": 0.039, "Ga 4p": 0.43}}, "structure": {"cell": {"a": 7.699}, "sites": [["La", "6b", 0, 0.5, 0.5], ["Ru", "8c", 0.1245, 0.1245, 0.1245], ["Ga", "8c", 0.3078, 0.3078, 0.3078]], "relaxed_in": "r²SCAN", "starting_structure": "a calculated one from the Alexandria database"}, "ground_state": {"method": "r²SCAN", "program": "our DFT code", "energy_above_hull_meV_per_atom": 29, "magnetic_order": "none"}, "notes_on_the_results": {"notes": ["Within 1.5 eV of the Fermi level the density of states, per eV and atom and averaged over about 0.1 eV, is highest (2.04) at −1.25 eV. It stays above half of that from −1.38 to −0.63 eV. Within 1.5 eV of the Fermi level it is lowest (0.26) at +1.25 eV."]}, "run_times": {"this_property": ["Our DFT code, r²SCAN single point with density of states (11 atoms, 7×7×7 k-mesh, 12×12×12 k-mesh for the density of states): 24 s on 16 vCPUs (AMD EPYC)."]}}